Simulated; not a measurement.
{"formula": "Sr5Ge7", "space_group": "P-62m", "property": "electric field gradients and quadrupole couplings", "method": {"name": "r²SCAN", "program": "dft", "known_error": "In our tests on 74 crystals, 83 quadrupole couplings of various elements lay typically 10% from the measured ones, and within 25% four times in five, though small ones can be far off."}, "notes": ["The gradients are for atoms at rest. Vzz is the tensor's principal value of largest size. A coupling is the size of eQVzz/h, for the isotope's tabulated quadrupole moment Q (Stone, IAEA, INDC(NDS)-0833, 2021). A site's number counts its element's sites in the structure's order."], "caution": "Some of these results are doubtful; see the notes after them.", "values": {"sites": {"Sr1": {"Vzz_1e21_V_per_m2": -2.49, "asymmetry": 0.0, "isotope": "87Sr", "quadrupole_coupling_size_MHz": 18.4, "highest_NQR_line_MHz": 3.06}, "Sr2": {"Vzz_1e21_V_per_m2": -1.85, "asymmetry": 0.57, "isotope": "87Sr", "quadrupole_coupling_size_MHz": 13.7, "highest_NQR_line_MHz": 2.22}, "Ge1": {"Vzz_1e21_V_per_m2": -22.8, "asymmetry": 0.0, "Vzz_axis": "along c", "isotope": "73Ge", "quadrupole_coupling_size_MHz": 108, "highest_NQR_line_MHz": 18.0}, "Ge2": {"Vzz_1e21_V_per_m2": -11.8, "asymmetry": 0.39, "Vzz_axis": "at right angles to c", "isotope": "73Ge", "quadrupole_coupling_size_MHz": 56.1, "highest_NQR_line_MHz": 9.23}, "Ge3": {"Vzz_1e21_V_per_m2": -9.23, "asymmetry": 0.89, "Vzz_axis": "at right angles to c", "isotope": "73Ge", "quadrupole_coupling_size_MHz": 43.8, "highest_NQR_line_MHz": 6.8}}}, "structure": {"cell": {"a": 9.447, "c": 4.257}, "sites": [["Sr", "2c", "1/3", "2/3", 0], ["Sr", "3g", 0.2496, 0, 0.5], ["Ge", "1a", 0, 0, 0], ["Ge", "3f", 0.7259, 0, 0], ["Ge", "3g", 0.5756, 0, 0.5]], "relaxed_in": "r²SCAN", "starting_structure": "a calculated one, made by putting other elements into a structure from the Materials Project or the Crystallography Open Database and relaxing it with the learned potential PET-OMat"}, "ground_state": {"method": "r²SCAN", "program": "dft", "energy_above_hull_meV_per_atom": 46, "magnetic_order": "none"}, "notes_on_the_results": {"notes": ["By Löwdin's projections, Ge1's p orbital along the axis of Vzz holds 1.25 electrons, and the two across it 0.81 each on average; Ge2's p orbital along the axis of Vzz holds 1.18 electrons, and the two across it 0.84 each on average; Ge3's p orbital along the axis of Vzz holds 1.15 electrons, and the two across it 0.89 each on average. These counts move charge from anions to cations, so they compare only between sites with like neighbours, and to about 0.03 electron. In our tests such counts followed large changes of a gradient, but not always those of about 10%.", "At Sr1 and Sr2, a coarser mesh of k-points may change the gradient by up to a quarter, or by 0.04 × 10²¹ V/m² where it is small.", "Where the asymmetry is near 1, Vzz's sign and axis say little."]}, "run_times": {"this_property": ["r²SCAN single point with electric field gradients (12 atoms, 735 k-points): 18 s on 16 vCPUs (AMD EPYC).", "r²SCAN single point with electric field gradients (12 atoms, 324 k-points): 37 s on 4 vCPUs (AMD EPYC).", "r²SCAN single point (12 atoms, 324 k-points): 59 s on 4 vCPUs (AMD EPYC).", "Together these used 11 vCPU-minutes."]}}